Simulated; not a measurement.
{"formula": "AuTaS2", "space_group": "P6_3/mmc", "property": "relaxed structure and formation energy", "method": {"name": "r²SCAN", "program": "our DFT code", "known_error": "On compounds other than oxides and halides in our tests, it missed measured formation enthalpies by 0.06 eV per atom and volumes by 1.6% on average. Its competing phases and elements may have used any of our builds. Put on one zero, their energies agreed within 0.13 meV per atom in nine of ten, but about one magnetic run in fifty ended in another state."}, "notes": ["A learned potential took the relaxation's first steps, and DFT finished it. No distortion of lower symmetry was looked for, except any that an order of spins or orbitals brings, so the crystal may be unstable against one.", "The values with spin–orbit coupling rest on a further run, with no atom moved. All the others leave it out. In our tests on six compounds, our DFT code and VASP differed by 0.01 eV per atom on average in the coupling's effect on the formation energy.", "The hull is built from a list of measured and predicted phases of these elements, in the same method. Most of those were relaxed by a learned potential and then loosely by DFT, which in a few left the potential's cell as it was.", "In our tests the cohesive energies of 22 transition metals missed by 0.4 eV per atom on average, and a compound carries its elements' errors in proportion.", "The formation energy is relative to fcc Au, bcc Ta and orthorhombic S₈.", "Our list of phases has no other structure of this formula, so none was compared."], "caution": "Some of these results are doubtful; see the notes after them.", "structure": {"cell": {"a": 3.328, "c": 15.478}, "sites": [["Au", "2a", 0, 0, 0], ["Ta", "2c", "1/3", "2/3", 0.25], ["S", "4e", 0, 0, 0.1505]], "relaxed_in": "r²SCAN", "before_relaxation": {"source": "a calculated one from the Alexandria database", "space_group": "P6_3/mmc", "cell": {"a": 3.334, "c": 15.655}, "sites": [["Au", "2a", 0, 0, 0], ["Ta", "2c", "1/3", "2/3", 0.25], ["S", "4e", 0, 0, 0.1509]]}}, "values": {"formation_energy_eV_per_atom": -0.902, "energy_above_hull_meV_per_atom": 0, "cohesive_energy_eV_per_atom": 5.22, "band_gap_eV": 0.0, "states_at_fermi_level_per_eV_per_atom": 0.09, "unenhanced_sommerfeld_coefficient_mJ_per_K2_per_mol_of_atoms": 0.21, "density_g_per_cm3": 9.89, "volume_Å3_per_atom": 18.56, "magnetic_order": "none", "formation_energy_with_spin_orbit_eV_per_atom": -0.888, "band_gap_with_spin_orbit_eV": 0.0, "states_at_fermi_level_with_spin_orbit_per_eV_per_atom": 0.1, "dimensions_of_bonding": 3, "is_polar": false, "nearest_neighbours_Å": {"Au–S": 2.33, "Ta–S": 2.46}, "neighbours": {"Au": "2 S at 2.33 Å (180° apart)", "Ta": "6 S at 2.46 Å and 6 Ta at 3.33 Å [TaS₆ trigonal prism]", "S": "1 Au at 2.33 Å and 3 Ta at 2.46 Å"}, "shortest_distances_of_other_pairs_Å": {"Au–Au": 3.33}, "lowest_mixture_of_other_formulas": [{"formula": "TaS2", "space_group": "P6_3/mmc", "share_of_atoms": 0.75, "formation_energy_eV_per_atom": -1.2, "structure_is_from": "the Materials Project"}, {"formula": "Au", "share_of_atoms": 0.25}], "energy_above_that_mixture_meV_per_atom": -2}, "notes_on_the_results": {"notes": ["The states at the Fermi level are averaged over about 0.1 eV. Its bands overlap so little that this average may be what gives it most of them, so they and the Sommerfeld coefficient are only rough.", "Through its 6 S, Ta shares edges with 6 Ta. That count leaves out Au.", "The relaxed crystal is itself among the listed phases, one built by analogy.", "No lower state came from starting with parallel spins.", "It has no gap, as the valence and conduction bands overlap, by at least 0.18 eV.", "With spin–orbit coupling it has no gap, as the valence and conduction bands overlap by at least 0.35 eV. Without it there is none, as they overlap by at least 0.18 eV. The two overlaps come from different k-points, so a change in them needn't all be the coupling's.", "Its bands, in r²SCAN, touch or overlap only slightly, and that functional can close a real gap."]}, "run_times": {"relaxation_and_ground_state": ["The learned potential PET-MAD, first guess at the structure, which DFT may not use (8 atoms): 14 s on 4 vCPUs (Intel Xeon).", "Our DFT code, r²SCAN single point, 5 runs (8 atoms): from 7 s (363 k-points, light settings) to 14 s (900 k-points) on 4 vCPUs (AMD EPYC), summing to 51 s.", "Our DFT code, r²SCAN relaxation, 2 runs (8 atoms, 4 steps): 9 s (162 k-points) and 11 s (363 k-points) on 4 vCPUs (AMD EPYC).", "Our DFT code, r²SCAN single point with band energies, 2 runs (8 atoms, 432 k-points): 6 s (bands at 24 k-points) and 13 s (bands at 150 k-points) on 4 vCPUs.", "Our DFT code, r²SCAN single point with band energies (8 atoms, 432 k-points, bands at 410 k-points): 8 s on 16 vCPUs (AMD EPYC).", "Our DFT code, r²SCAN single point with density of states (8 atoms, 162 k-points, 1,296-point k-mesh for the density of states): 10 s on 4 vCPUs (Intel Xeon).", "Our DFT code, r²SCAN+SOC single point with density of states (8 atoms, 162 k-points, 1,296-point k-mesh for the density of states): 19 s on 16 vCPUs (AMD EPYC).", "Our DFT code, r²SCAN+SOC single point with band energies (8 atoms, 162 k-points, bands at 11 k-points): 18 s on 4 vCPUs (AMD EPYC).", "Together these used 16 vCPU-minutes."]}}